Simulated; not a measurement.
{"formula": "Zr4Ru5Ga", "space_group": "P4/mmm", "property": "relaxed structure and formation energy", "method": {"name": "r²SCAN", "program": "dft", "known_error": "On alloys and other crystals with few anions or none in our tests, it missed measured formation enthalpies by 0.05 eV per atom and volumes by 1.5% on average. Its competing phases and elements may have used any of our builds. Put on one zero, their energies agreed within 0.13 meV per atom in nine of ten, but about one magnetic run in fifty ended in another state."}, "notes": ["A learned potential took the relaxation's first steps, and DFT finished it. No distortion of lower symmetry was looked for, except any that an order of spins or orbitals brings, so the crystal may be unstable against one.", "The hull is built from a list of measured and predicted phases of these elements, in the same method. Most of those were relaxed by a learned potential and then loosely by DFT, which in a few left the potential's cell as it was.", "In our tests the cohesive energies of 22 transition metals missed by 0.4 eV per atom on average, and a compound carries its elements' errors in proportion.", "The states at the Fermi level are averaged over about 0.1 eV.", "A label such as Zr1 counts that element's sites, in the structure's order.", "The formation energy is relative to ω-Zr (lower in r²SCAN than its usual form), hcp Ru and α-Ga.", "Our list of phases has no other structure of this formula, so none was compared."], "structure": {"cell": {"a": 3.235, "c": 15.839}, "sites": [["Zr", "2g", 0, 0, 0.1041], ["Zr", "2g", 0, 0, 0.3123], ["Ru", "1c", 0.5, 0.5, 0], ["Ru", "2h", 0.5, 0.5, 0.2054], ["Ru", "2h", 0.5, 0.5, 0.4101], ["Ga", "1b", 0, 0, 0.5]], "relaxed_in": "r²SCAN", "before_relaxation": {"source": "a calculated one from the Open Quantum Materials Database", "space_group": "P4/mmm", "cell": {"a": 3.251, "c": 15.928}, "sites": [["Zr", "2g", 0, 0, 0.104], ["Zr", "2g", 0, 0, 0.3121], ["Ru", "1c", 0.5, 0.5, 0], ["Ru", "2h", 0.5, 0.5, 0.2054], ["Ru", "2h", 0.5, 0.5, 0.4098], ["Ga", "1b", 0, 0, 0.5]]}}, "values": {"formation_energy_eV_per_atom": -0.669, "energy_above_hull_meV_per_atom": 22, "cohesive_energy_eV_per_atom": 6.38, "band_gap_eV": 0.0, "states_at_fermi_level_per_eV_per_atom": 0.25, "unenhanced_sommerfeld_coefficient_mJ_per_K2_per_mol_of_atoms": 0.58, "density_g_per_cm3": 9.41, "volume_Å3_per_atom": 16.58, "magnetic_order": "none", "dimensions_of_bonding": 3, "is_polar": false, "nearest_neighbours_Å": {"Ru–Ga": 2.69, "Zr–Ru": 2.76}, "neighbours": {"Zr1": "8 Ru (4 at 2.79 and 4 at 2.82 Å) and 6 Zr (4 at 3.24 and 2 at 3.30 Å)", "Zr2": "8 Ru (4 at 2.76 and 4 at 2.85 Å), 1 Ga at 2.97 Å and 5 Zr (4 at 3.24 and 1 at 3.30 Å)", "Ru1": "8 Zr at 2.82 Å and 6 Ru (4 at 3.24 and 2 at 3.25 Å)", "Ru2": "8 Zr (4 at 2.79 and 4 at 2.85 Å) and 6 Ru (5 at 3.24 and 1 at 3.25 Å)", "Ru3": "4 Ga at 2.69 Å, 4 Zr at 2.76 Å and 6 Ru (1 at 2.85 and 5 at 3.24 Å)", "Ga": "8 Ru at 2.69 Å and 2 Zr at 2.97 Å"}, "shortest_distances_of_other_pairs_Å": {"Ga–Ga": 3.24}, "lowest_mixture_of_other_formulas": [{"formula": "Zr5Ru6Ga", "space_group": "Immm", "share_of_atoms": 0.6, "formation_energy_eV_per_atom": -0.696, "structure_is_by_analogy": true}, {"formula": "Zr3Ru4Ga", "space_group": "R-3m", "share_of_atoms": 0.4, "formation_energy_eV_per_atom": -0.683, "structure_is_by_analogy": true}], "energy_above_that_mixture_meV_per_atom": 22}, "notes_on_the_results": {"notes": ["The relaxed crystal is itself among the listed phases, one from OQMD.", "No lower state came from starting with parallel spins."]}, "run_times": {"relaxation_and_ground_state": ["The learned potential PET-MAD, first guess at the structure, which DFT may not use (10 atoms): 9 s on 4 vCPUs (Intel Xeon).", "r²SCAN single point, 5 runs (10 atoms): from 12 s (50 k-points, spin-polarised) to 23 s (256 k-points, spin-polarised, light settings) on 4 vCPUs (AMD EPYC), summing to 89 s.", "r²SCAN relaxation, 2 runs (10 atoms): 10 s (256 k-points, 5 steps) and 11 s (512 k-points, 4 steps) on 16 vCPUs (AMD EPYC).", "r²SCAN single point with band energies (10 atoms, 288 k-points, bands at 141 k-points): 10 s on 16 vCPUs (AMD EPYC).", "Together these used 15 vCPU-minutes."]}}